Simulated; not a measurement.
{"formula": "RhVSe4", "space_group": "Cm", "property": "optical response and colour of a metal", "method": {"name": "r²SCAN+rVV10", "program": "dft", "known_error": "In our tests on 21 metals, its reflectance near 633 nm missed the measured one by 4 percentage points in the median, but by 19 to 28 in copper, TiN and AuAl₂, and in an earlier test by 38 in VN."}, "notes": ["The spectrum is that of independent particles, without local fields or spin–orbit coupling. The free electrons' damping isn't calculated, but taken as 0.1 eV. The transitions between bands are smeared by 0.1 eV, and their lifetimes, which would smooth peaks and dips, are left out.", "A reflectance is a flat surface's at normal incidence, and the colour is that of its mirror reflection in daylight. They and ε are means over polarisations. The film is free-standing and has that mean ε, and the sunlight is AM1.5G. The sphere is far smaller than the wavelength, and a value for a range is a mean over photon energy.", "Local fields would change ε most for light polarised perpendicular to its layers."], "structure": {"cell": {"a": 12.938, "b": 3.475, "c": 5.854, "beta": 112.71}, "sites": [["Rh", "2a", 0, 0, 0], ["V", "2a", 0.4925, 0, 0.5877], ["Se", "2a", 0.1032, 0, 0.4592], ["Se", "2a", 0.3919, 0, 0.1074], ["Se", "2a", 0.6364, 0, 0.9773], ["Se", "2a", 0.8568, 0, 0.5732]], "relaxed_in": "r²SCAN+rVV10", "starting_structure": "a guess, made by putting other elements into another crystal's structure, and relaxing or resizing it with learned potentials"}, "values": {"unscreened_plasma_energy_of_free_electrons_eV": null, "polarisation_of_plasmon_and_onset": "none, as they are those of the mean ε", "lowest_plasmon_eV": null, "interband_onset_eV": null, "reflectance_percent": {"450 nm": 45, "550 nm": 44, "633 nm": 44, "650 nm": 44}, "permittivity_at_633_nm": {"ε1": 13, "ε2": 15}, "interband_ε2": {"0.5 eV": 16, "0.75 eV": 17, "1 eV": 9.0, "1.25 eV": 9.1, "1.5 eV": 11, "2 eV": 15, "3 eV": 15, "5 eV": 6.8}, "colour_CIELAB": {"L*": 73, "a*": -1, "b*": 0, "C*": 1}, "sunlight_absorbed_by_an_opaque_piece_percent": 57, "daylight_through_a_10_nm_film_percent": 26, "width_of_hyperbolic_range_eV": 0.0, "absorption_of_a_small_sphere_in_water_um2_per_um3": {"400 to 700 nm": 9.9, "700 to 1350 nm": 3.3}, "mean_interband_ε2_from_800_to_2500_nm": 12}, "ground_state": {"method": "r²SCAN+rVV10", "program": "dft", "energy_above_hull_meV_per_atom": 23, "magnetic_order": "none"}, "notes_on_the_results": {"notes": ["In this method it is a semimetal, whose few free carriers depend on how the Fermi level is smeared. Their plasma energy comes out about 0.9 eV (1.1 along b, 0.9 nearly perpendicular to the bc plane and 0.7 at 5° from c), which is too rough to count as a value, and the plasmon gets none either.", "Up to 8 eV, the mean ε₂ of the transitions between bands has local peaks of 21 at 0.6 eV and 17 at 2.5 eV. It is already over 1 at 0.3 eV, the lowest energy that is looked at, so no onset is given.", "At 633 nm, by axis, ε is 12 + 8.6i along a, 13 + 17i along b and 15 + 20i perpendicular to the ab plane. Depending on the polarisation, the reflectance runs from 36 to 49%, a contrast of 13 points.", "The absorption of a small sphere of it in water has no strong, clear peak between 0.5 and 5 eV, but rises to 80 μm² per μm³ by 5 eV. The sphere's plasmon needs ε₁ near −3.5 and a small ε₂.", "From 3.59 eV to 5.56 eV, ε₁ is negative for one polarisation and positive for another, and that is the widest of several such stretches. But to count as hyperbolic it has to be larger in size than ε₂ in both, and no such range is 0.05 eV wide. Within that stretch it comes nearest at 4.23 eV, where ε is −4.3 + 10i along b and 4.2 + 10i perpendicular to the bc plane."]}, "run_times": {"this_property": ["r²SCAN+rVV10 single point with independent-particle optics (6 atoms, 512 k-points, 46 empty bands): 42 min on 4 vCPUs (AMD EPYC)."]}}